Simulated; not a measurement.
{"conductor": "TiSi2 (C54)", "space_group": "Fddd", "grain_boundary": "asymmetric 103° boundary (1 3 -3)/(2 0 -3)", "series": ["Asymmetric high-angle grain boundaries in TiSi2 (C54)"], "method_of_the_energies": "Plane-wave PAW DFT in our DFT code, at 0 K, without vibrations or spin–orbit coupling. The periodic cell has 216 atoms, and two boundaries about 17 Å apart, which an inversion makes alike. r²SCAN relaxed its atoms (to 0.015 eV/Å, on a coarser mesh, and without the program's test for saddles) and its third vector. The energies are single points on a mesh of 22 k-points in the whole zone, in a single layer along the normal, with a Gaussian smearing of 0.15 eV extrapolated to none, and with the search for lower electronic states on. Those in PBEsol and RPBE are on r²SCAN's structures, scaled evenly to each method's own bulk volume. The plane waves fade out smoothly around 450 eV in r²SCAN, 450 eV in PBEsol and 450 eV in RPBE. The boundary's energy is the excess over the perfect crystal, strained as each grain is, on the same k-points in the plane, so that much of their error cancels.", "method_of_the_resistance": "Landauer transmission at zero bias between two semi-infinite perfect crystals, from plane-wave PAW DFT in our DFT code, in r²SCAN, PBEsol and LAK (the meta-GGA of Lebeda, Aschebrock and Kümmel), all on one structure. The junction's potential comes from a slab of 303 atoms, with about 15 Å or more of each crystal, k-points that span 38 Å or more, a Gaussian smearing of 0.1 eV and no search for lower electronic states. Each crystal's potential comes from a bulk run of its own. The plane waves fade out smoothly around 360 eV in r²SCAN, 330 eV in PBEsol and 570 eV in LAK. The conductance per area, G, is averaged over the electrons' energies at 300 K, with the atoms at rest, and is summed over 62 inequivalent k-points in r²SCAN, on a fixed mesh of 12×10. With G₁ and G₂ the perfect crystals' ballistic conductances, the specific resistance is 1/G − (1/G₁ + 1/G₂)/2, a formula that takes the arriving electrons' directions to be randomised. 1 fΩ m² is 10⁻¹⁵ Ω m². The junction is one boundary of the periodic cell, cut midway to the next on each side, and not relaxed again. The program's second, refined self-consistent run was left out.", "structure_found_by": "Learned potentials only proposed the structures. 4 independent searches, and one more from their best, made 13,695 trials on the learned PET-MAD-XS, many with annealing, that varied the grains' slide and the boundary's number of atoms, and exchanged unlike atoms, at the crystal's own composition. The learned PET-MAD ranked the best, and another learned potential annealed the lowest again. r²SCAN relaxed 20 candidates, and this is the lowest that ended soundly, as the relaxation's mesh ranked them. No larger repeat was tried, and the search kept the boundary to a layer about 10 Å thick.", "tests": "These tests began from our usual meshes, which have a single layer of k-points along the normal. We tested one randomly drawn high-angle boundary in each of nine conductors, in r²SCAN. Grains about 1.7 times as thick changed the energy by at most 3%. Outside MoSi2, they changed the resistance by 4% in Cu and by under 2% in the rest. In six, 18 Å of each crystal in place of 11, and a finer sum over k-points, each changed the resistance by under 1%. MoSi2's changed by 7% with a longer slab and by 2% with a finer sum. Searches twice as long, from other seeds, changed the energy by at most 1.9% for eight boundaries in elemental metals and eight in compounds, but two of their resistances by 5 and 9%. For one boundary each in CoAl, RhAl, IrAl, NiSi and NiSi2, 22 Å of each crystal in place of 15 changed the resistance by at most 0.4%, though a crystal's potential had strayed by up to 0.5 eV. On 15 ordered grain boundaries in 11 conductors, 25 Å of each crystal in the slab changed the resistance by at most 0.5%. As a second code, SIESTA with TBtrans repeated 21 of our smaller general boundaries and faults in PBEsol, on the same structures and by the same formula. Of those, 9 had guests, and all were drawn at random. Our DFT code's whole resistance differed from SIESTA's by a median 0.9%, and by at most 19%.", "lab_check": "We found no usable measurement of the resistance of a boundary or fault in such a compound. On elemental metals' clean boundaries this method missed its lab check, as in earlier studies, since real polycrystals resisted up to several times as much. These energies haven't been compared with measurements.", "geometry": {"chosen": "At random, from the boundaries with unlike planes on the two sides that fit a small periodic cell, are turned by over 15° and lie over 10° from a symmetric one. It stands for a general boundary, but isn't a draw from a real film's.", "lower grain": {"plane": "(1 3 -3)", "along_x": "[-3 0 -1]"}, "upper grain": {"plane": "(2 0 -3)", "along_x": "[0 -1 0]"}, "disorientation_deg": 103, "that_smallest_equivalent_rotation's_axis_from_the_boundary's_normal_deg": 73, "largest_strain_of_either_grain_in_the_plane_percent": 0.8, "r²SCAN_lattice_constants_A": [4.779, 8.228, 8.521]}, "energy_J_m2": {"r²SCAN": 1.09, "PBEsol": 1.17, "RPBE": 1.03}, "resistance": {"r²SCAN": {"specific_resistance_fOhm_m2": 1.44, "conductance_per_fOhm_m2": 0.3275, "perfect_crystal's_ballistic_conductance_per_fOhm_m2": 0.621, "percent_of_channels_reflected": 47.3, "percent_that_must_reflect_for_want_of_a_channel_at_the_same_wavevector_of_this_cell": 7.0, "change_in_the_resistance_on_every_other_k_point_percent": -3.7}, "PBEsol": {"specific_resistance_fOhm_m2": 1.44, "conductance_per_fOhm_m2": 0.3278, "perfect_crystal's_ballistic_conductance_per_fOhm_m2": 0.621, "percent_of_channels_reflected": 47.2, "percent_that_must_reflect_for_want_of_a_channel_at_the_same_wavevector_of_this_cell": 8.0, "change_in_the_resistance_on_every_other_k_point_percent": -3.5}, "LAK": {"specific_resistance_fOhm_m2": 1.42, "conductance_per_fOhm_m2": 0.3311, "perfect_crystal's_ballistic_conductance_per_fOhm_m2": 0.626, "percent_of_channels_reflected": 47.1, "percent_that_must_reflect_for_want_of_a_channel_at_the_same_wavevector_of_this_cell": 7.0, "change_in_the_resistance_on_every_other_k_point_percent": -3.5}}, "its_range_across_methods_as_percent_of_their_mean": 1.5, "resistivity_that_one_such_boundary_across_a_line_every_10_nm_would_add_uOhm_cm": {"r²SCAN": 14.4, "PBEsol": 14.4, "LAK": 14.2}, "resistance_over_that_of_a_wall_that_scatters_every_electron_at_random": {"r²SCAN": 0.9, "PBEsol": 0.89, "LAK": 0.89}, "copper_by_the_same_methods": {"of": "the mean of six asymmetric high-angle grain boundaries", "specific_resistance_fOhm_m2": {"r²SCAN": 0.185, "PBEsol": 0.184, "LAK": 0.19}, "this_one's_over_that": {"r²SCAN": 7.8, "PBEsol": 7.8, "LAK": 7.5}}, "another_form_of_this_boundary": {"about": "In r²SCAN, the next form, as the relaxation's mesh ranked them.", "energy_J_m2": 1.12, "specific_resistance_fOhm_m2": 1.56}, "the_boundary": {"about": "In r²SCAN, against the perfect crystal with as many atoms. An atom is disturbed if its dozen or so nearest neighbours lie, as a root mean square, over 0.25 Å from their places on either side, where one of the wrong element counts as missing.", "repeat's_area_A2": 91.8, "excess_volume_A3_per_A2": 0.11, "disturbed_atoms_per_nm2": 40.3, "thickness_of_their_layer_A": 5.7, "change_in_pairs_within_2.99_A_per_nm2": {"Si–Si": -2.2, "Si–Ti": -8.7, "Ti–Ti": 1.1}, "shortest_distances_A": {"Si–Si": {"here": 2.26, "in_the_bulk": 2.52}, "Si–Ti": {"here": 2.45, "in_the_bulk": 2.55}, "Ti–Ti": {"here": 2.78, "in_the_bulk": 3.19}}, "roomiest_hole's_distance_to_its_atoms_A": {"here": 2.11, "in_the_bulk": 1.74}}, "structure": {"repeat_in_the_plane_A": [[8.2835, 0.0, 0.0], [4.0495, 11.0759, 0.0]], "lower_crystal": {"fills_the_heights_below_A": 0.0, "vectors_A": [[-2.117, 5.538, 0.0], [-8.2835, 0.0, 0.0], [4.1889, -1.6361, 1.8246]], "atoms_A": [["Ti", -2.121, 8.659, 1.136], ["Ti", -0.041, 6.319, 0.689], ["Si", 2.035, 2.939, -0.669], ["Si", 2.048, 4.943, 1.112], ["Si", -0.057, 4.235, -1.156], ["Si", -0.022, 8.398, 2.538]]}, "atoms_between_A": [["Si", 10.298, 8.146, 0.668], ["Si", 4.131, 2.594, 0.676], ["Ti", 8.245, 6.324, 0.684], ["Ti", 2.076, 0.781, 0.699], ["Si", 6.192, 4.491, 0.706], ["Si", 4.067, 10.036, 0.711], ["Si", 2.051, 4.931, 1.106], ["Si", 8.218, 10.491, 1.113], ["Ti", 6.158, 8.665, 1.129], ["Ti", 8.278, 3.113, 1.136], ["Si", 6.221, 1.295, 1.155], ["Si", 4.101, 6.845, 1.159], ["Si", 6.209, 6.509, 2.474], ["Si", 8.311, 0.951, 2.495], ["Si", 8.261, 8.415, 2.512], ["Ti", 4.154, 4.677, 2.519], ["Ti", 10.302, 10.236, 2.538], ["Si", 2.091, 2.842, 2.552], ["Si", 6.235, 3.293, 2.923], ["Si", 4.119, 8.863, 2.927], ["Ti", 10.347, 7.025, 2.952], ["Si", 8.288, 5.194, 2.963], ["Ti", 4.174, 1.463, 2.965], ["Si", 6.173, 10.751, 2.987], ["Si", 2.116, 4.833, 4.258], ["Si", 4.183, 6.776, 4.317], ["Ti", 8.326, 3.029, 4.339], ["Ti", 6.216, 8.61, 4.344], ["Si", 6.257, 1.235, 4.368], ["Si", 8.237, 10.419, 4.385], ["Si", 8.314, 7.246, 4.698], ["Ti", 6.244, 5.369, 4.74], ["Ti", 4.124, 10.926, 4.803], ["Si", 4.197, 3.526, 4.811], ["Si", 2.14, 1.596, 4.812], ["Si", 10.367, 9.118, 4.819], ["Si", 8.368, 5.177, 6.057], ["Ti", 10.437, 6.93, 6.08], ["Si", 6.283, 3.234, 6.145], ["Si", 4.178, 8.802, 6.198], ["Si", 6.157, 10.596, 6.34], ["Ti", 4.181, 1.401, 6.377], ["Si", 6.22, 7.426, 6.511], ["Si", 4.276, 5.624, 6.541], ["Ti", 2.149, 3.723, 6.543], ["Si", 6.322, 0.02, 6.586], ["Si", 8.303, 1.867, 6.599], ["Ti", 8.321, 9.248, 6.66], ["Si", 8.637, 6.91, 7.786], ["Si", 4.239, 3.605, 7.888], ["Si", 10.48, 8.764, 7.981], ["Si", 1.984, 1.655, 8.024], ["Ti", 6.367, 5.362, 8.046], ["Si", 8.504, 3.888, 8.09], ["Ti", 4.071, 10.83, 8.125], ["Si", 2.36, 5.76, 8.303], ["Ti", 4.314, 7.624, 8.465], ["Ti", 6.352, 2.164, 8.496], ["Si", 9.317, 10.654, 8.794], ["Si", 6.905, 7.957, 8.81], ["Ti", 6.71, 10.426, 8.917], ["Si", 3.901, 1.647, 9.442], ["Ti", 2.232, 3.796, 9.882], ["Si", 8.52, 1.647, 9.917], ["Si", 5.043, 3.956, 10.032], ["Si", 7.551, 3.965, 10.133], ["Ti", 8.481, 6.286, 10.316], ["Si", 5.642, 6.311, 10.378], ["Si", 3.039, 6.317, 10.47], ["Si", 4.958, 8.834, 10.642], ["Ti", 10.56, 8.779, 10.698], ["Si", 7.869, 8.732, 10.88], ["Ti", 4.539, 0.04, 11.274], ["Si", 5.857, 10.984, 11.302], ["Si", 7.217, 0.018, 11.305], ["Ti", 6.432, 2.416, 11.767], ["Si", 3.664, 2.402, 11.787], ["Si", 1.154, 2.417, 11.901], ["Si", 9.84, 4.816, 12.191], ["Ti", 4.359, 4.828, 12.24], ["Si", 7.148, 4.824, 12.33], ["Si", 9.224, 7.189, 12.629], ["Ti", 6.419, 7.219, 12.645], ["Si", 3.646, 7.23, 12.702], ["Ti", 4.411, 9.597, 13.071], ["Si", 9.891, 9.553, 13.087], ["Si", 7.201, 9.574, 13.139], ["Ti", 2.36, 0.875, 13.582], ["Si", 7.838, 0.878, 13.596], ["Si", 5.163, 0.871, 13.603], ["Si", 5.732, 3.276, 14.061], ["Ti", 8.536, 3.292, 14.06], ["Si", 3.06, 3.283, 14.077], ["Ti", 2.3, 5.679, 14.487], ["Si", 5.104, 5.68, 14.511], ["Si", 7.81, 5.685, 14.542], ["Ti", 8.539, 8.067, 14.945], ["Si", 5.739, 8.056, 14.953], ["Si", 3.033, 8.064, 14.963], ["Ti", 10.546, 10.437, 15.412], ["Si", 5.065, 10.433, 15.414], ["Si", 7.761, 10.436, 15.428], ["Si", 1.617, 1.752, 15.875], ["Ti", 4.423, 1.757, 15.876], ["Si", 7.212, 1.75, 15.883], ["Ti", 6.46, 4.137, 16.337], ["Si", 3.671, 4.139, 16.338], ["Si", 9.258, 4.143, 16.342]], "upper_crystal": {"fills_the_heights_above_A": 16.562, "vectors_A": [[-8.2835, 0.0, 0.0], [-4.0495, -11.0759, 0.0], [-0.0413, 4.7735, 0.9156]], "atoms_A": [["Ti", 4.425, 1.758, 15.874], ["Ti", 6.463, 4.139, 16.334], ["Si", 9.872, 6.53, 16.787], ["Si", 7.179, 6.531, 16.79], ["Si", 9.259, 4.14, 16.336], ["Si", 3.668, 4.14, 16.334]]}}, "notes_on_the_results": {"doubts": ["In r²SCAN another form, within 0.03 J/m² of this one, resists 8% more."]}, "run_times": ["r²SCAN relaxation of the bulk, in our DFT code (6 atoms): 46 s on 16 vCPUs (AMD EPYC).", "r²SCAN relaxation of the two strained crystals, in our DFT code (6 atoms): 36 s on one H200.", "search for the boundary's low forms, on the learned potentials PET-MAD-XS and PET-MAD, 5 runs: 5,459 to 5,488 s each on 32 vCPUs (AMD EPYC, Intel Xeon).", "anneals by molecular dynamics, and relaxations with a learned potential, and not DFT, 3 runs (204 to 216 atoms): 253 to 334 s each on one shared H100.", "r²SCAN relaxation of a form of the boundary, in our DFT code, 20 runs (198 to 216 atoms): 115 to 413 s each on 16 vCPUs (AMD EPYC, AMD EPYC 9755, AMD EPYC 9R45, Intel Xeon, Intel Xeon 6975P-C, Intel Xeon Platinum 8488C).", "r²SCAN single points of the grains' perfect crystals, in our DFT code (6 atoms): 14 s on 16 vCPUs (AMD EPYC 9755).", "r²SCAN single point of the bicrystal, in our DFT code, 2 runs (204 to 216 atoms): 42 to 47 s each on one H100.", "r²SCAN single points of the grains' perfect crystals, in our DFT code (6 atoms): 20 s on one H100.", "PBEsol relaxation of the bulk, in our DFT code (6 atoms): 30 s on 16 vCPUs (AMD EPYC).", "PBEsol single point of the bicrystal, in our DFT code (216 atoms): 23 s on one H100.", "PBEsol single points of the grains' perfect crystals, in our DFT code (6 atoms): 14 s on one H100.", "RPBE relaxation of the bulk, in our DFT code (6 atoms): 29 s on 16 vCPUs (AMD EPYC).", "RPBE single point of the bicrystal, in our DFT code (216 atoms): 27 s on one H100.", "RPBE single points of the grains' perfect crystals, in our DFT code (6 atoms): 14 s on one H100.", "r²SCAN transmission in our DFT code, 2 runs (303 atoms): 97 to 104 s each on one H100.", "PBEsol transmission in our DFT code (303 atoms): 83 s on one H100.", "LAK transmission in our DFT code (303 atoms): 146 s on one H100."]}